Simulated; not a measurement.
{"formula": "Cu2ZnSiSe2S2", "space_group": "C2", "property": "spin–orbit splittings at the band edges", "method": {"name": "r²SCAN with spin–orbit coupling", "program": "dft", "known_error": "In our tests on 11 semiconductors with no atom heavier than tellurium, r²SCAN's split-off energies were typically 5% under the measured ones (in Carrier and Wei, arXiv:cond-mat/0403409), while its gaps are usually too narrow, and its spin splittings have had only one test against measurement (Sakano et al., arXiv:1205.3005)."}, "notes": ["The bands, and so the gap, were made self-consistent with spin–orbit coupling, with no atom moved.", "The remaining notes are on the crystal's structure and ground state.", "r²SCAN puts Cu's and Ag's filled d levels too high, so such a compound's gap is typically 0.6 to 1.1 eV too narrow, and can close."], "caution": "Some of these results are doubtful; see the notes after them.", "values": {"r²SCAN_gap_without_the_coupling_eV": 1.24, "r²SCAN_gap_with_the_coupling_eV": 1.23, "valence_top_at": "Γ", "conduction_bottom_at": "Γ", "valence_spin_splitting_meV": 0, "valence_spin_splitting_coefficient_α_eV_Å": 0.08, "conduction_spin_splitting_meV": 0, "conduction_spin_splitting_coefficient_α_eV_Å": 0.09}, "structure": {"cell": {"a": 12.006, "b": 5.363, "c": 5.373, "beta": 116.04}, "sites": [["Cu", "4c", 0.2502, 0, 0.2811], ["Zn", "2a", 0, 0.4911, 0], ["Si", "2b", 0, 0.0148, 0.5], ["Se", "4c", 0.1277, 0.7682, 0.8631], ["S", "4c", 0.1204, 0.2381, 0.3859]], "relaxed_in": "r²SCAN", "starting_structure": "a calculated one from the Open Quantum Materials Database"}, "ground_state": {"method": "r²SCAN", "program": "dft", "energy_above_hull_meV_per_atom": 10, "magnetic_order": "none"}, "notes_on_the_results": {"notes": ["r²SCAN's gap with the coupling, 1.23 eV, is well under HSE06's with spin–orbit coupling, 2.05, which can make the spin splittings many times too large.", "Without the coupling, neither edge is a threefold level that lies clear of the other bands, so no split-off energy is given.", "Spins at the valence edge: the band's two branches lie within 1 meV of each other. Near Γ they part by 2αk, with a linear coefficient α of 0.08 eV Å roughly along [1 0 2] and next to nothing across it. The spins keep mostly to one axis, roughly along [2 0 −3]. Their component along it makes up 98% of their squared length, with each direction of k weighted by its splitting squared. By the same measure, Rashba's pattern makes up 59%. But the spin–orbit field that splits the branches keeps less to one axis than the spins do, since they follow it more fully along some axes than along others. The field's share, which is the largest α² over the sum of α² along α's three principal axes, is 80%, and counts as the overall share.", "Spins at the conduction edge: the band's two branches lie within 1 meV of each other. Near Γ they part by 2αk, with a linear coefficient α of 0.09 eV Å roughly across [2 0 3] and next to nothing along it. The spins mix Rashba's pattern with Dresselhaus's. Their component along any one axis makes up at most 58% of their squared length, with each direction of k weighted by its splitting squared. By the same measure, Rashba's pattern makes up 16%."]}, "run_times": {"this_property": ["r²SCAN+SOC single point with band energies (8 atoms, 60 k-points, with a search for the band edges over many further k-points): 23 s on 16 vCPUs (Intel Xeon)."]}}